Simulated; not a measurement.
{"formula": "C16H16ClN3O4", "space_group": "P-1", "property": "band gap", "method": {"name": "HSE06, without phonons or spin–orbit coupling, but for the values that name the coupling", "program": "dft", "known_error": "In our tests on crystals of molecules or rare-gas atoms, HSE06's gap was 2 to 4.6 eV narrower than our G₀W₀'s and 3.8 narrower than one measured band gap, though 0.3 above one edge of absorption."}, "notes": ["Coordinates of k are in the reciprocal axes of the conventional cell."], "caution": "The crystal's structure or ground state is in some doubt; see the notes after the results.", "values": {"band_gap_eV": 4.35, "gap_type": "indirect, but nearly direct", "valence_top_at": "Γ", "conduction_bottom_at": "zone-boundary point k = (0.5, −0.5, 0)", "least_direct_gap_eV": 4.38, "least_direct_gap_at": "zone-boundary point k = (0, 0.5, −0.5)", "band_gap_with_spin_orbit_eV": 4.35}, "structure": {"cell": {"a": 8.866, "b": 10.189, "c": 11.12, "alpha": 123.15, "beta": 91.94, "gamma": 109.24}, "sites": [["C", "2i", 0.0611, 0.1682, 0.2475], ["C", "2i", 0.0513, 0.2994, 0.2443], ["C", "2i", 0.1245, 0.7355, 0.14], ["C", "2i", 0.1673, 0.2086, 0.3693], ["C", "2i", 0.1504, 0.4713, 0.3616], ["C", "2i", 0.1474, 0.6103, 0.3479], ["C", "2i", 0.1438, 0.2771, 0.8586], ["C", "2i", 0.2062, 0.7813, 0.5029], ["C", "2i", 0.2616, 0.3793, 0.4879], ["C", "2i", 0.256, 0.5132, 0.4852], ["C", "2i", 0.2465, 0.6783, 0.1653], ["C", "2i", 0.3526, 0.1532, 0.06], ["C", "2i", 0.3615, 0.6965, 0.6156], ["C", "2i", 0.375, 0.8305, 0.588], ["C", "2i", 0.3857, 0.6779, 0.1132], ["C", "2i", 0.4315, 0.7119, 0.0032], ["H", "2i", 0.0306, 0.7303, 0.8504], ["H", "2i", 0.0104, 0.9657, 0.845], ["H", "2i", 0.0226, 0.5746, 0.2917], ["H", "2i", 0.113, 0.7659, 0.5613], ["H", "2i", 0.0963, 0.1406, 0.767], ["H", "2i", 0.1769, 0.1061, 0.3704], ["H", "2i", 0.1669, 0.2958, 0.965], ["H", "2i", 0.2228, 0.0643, 0.0082], ["H", "2i", 0.2552, 0.3492, 0.8466], ["H", "2i", 0.3095, 0.7232, 0.7105], ["H", "2i", 0.3438, 0.4108, 0.5834], ["H", "2i", 0.3678, 0.2725, 0.1649], ["H", "2i", 0.4234, 0.0938, 0.079], ["H", "2i", 0.4164, 0.9576, 0.6939], ["H", "2i", 0.465, 0.8383, 0.5247], ["H", "2i", 0.4852, 0.7079, 0.6482], ["O", "2i", 0.024, 0.3423, 0.852], ["O", "2i", 0.1592, 0.8412, 0.1141], ["O", "2i", 0.3334, 0.6574, 0.8915], ["O", "2i", 0.4067, 0.1889, 0.9561], ["N", "2i", 0.2536, 0.6231, 0.2514], ["N", "2i", 0.39, 0.5918, 0.2523], ["N", "2i", 0.4692, 0.6243, 0.1687], ["Cl", "2i", 0.2056, 0.9529, 0.4936]], "relaxed_in": "r²SCAN+rVV10", "starting_structure": "a measured one from the Crystallography Open Database"}, "ground_state": {"method": "r²SCAN+rVV10", "program": "dft", "energy_above_hull_meV_per_atom": 282, "band_gap_eV": 3.52, "magnetic_order": "none"}, "notes_on_the_results": {"notes": ["Spin–orbit coupling doesn't change the gap in r²SCAN on this structure, and so is taken not to change HSE06's.", "The remaining notes are on the crystal's structure and ground state.", "The crystal's relaxation moved far from the starting structure.", "Its volume ends 8% smaller than in the measured structure from which it began. The calculation leaves out thermal and zero-point expansion."]}, "run_times": {"this_property": ["HSE06 single point with band energies (80 atoms, 8 k-points, bands at 5 k-points): 58 s on 32 vCPUs (AMD EPYC).", "r²SCAN single point, 2 runs (80 atoms): 15 s (12 k-points) and 19 s (60 k-points) on 16 vCPUs.", "r²SCAN single point with band energies, 2 runs (80 atoms, 12 k-points): 30 s (bands at 44 k-points) and 41 s (bands at 70 k-points) on 16 vCPUs (Intel Xeon).", "r²SCAN+SOC single point with band energies (80 atoms, 12 k-points, with a search for the band edges over many further k-points): 49 s on 16 vCPUs (Intel Xeon).", "Together these used 72 vCPU-minutes.", "Of these, the runs added for a study of the band edges with spin–orbit coupling (methods run: r²SCAN, r²SCAN+SOC) used 41 vCPU-minutes.", "A calculation may also rest on runs that weren't added for it."]}}